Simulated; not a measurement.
{"formula": "ErCoGa5", "space_group": "P4/mmm", "property": "surface energy and work function", "of": {"face": "(1 0 1)", "termination": "half a plane of Er, with Ga at 0.67 Å beneath it as cut"}, "method": {"name": "r²SCAN on a slab", "program": "our DFT code", "known_error": "In our r²SCAN tests, work functions were 0.2 eV too low on average and up to 0.7 (37 faces of 16 crystals), and five elements' mean surface energies within 21% of measurement; compounds' are untested."}, "notes": ["The slab has no spin, so any moment that Co would take up at the face is left out.", "The surface stress is rough: in our test on one face of a metal, it went from 0.8 to 1.9 N/m with the mesh and the thickness.", "The cut leaves half of one plane on each side, and a face that ends in a whole plane can have very different values.", "The cut breaks 21.3 Ga–Ga (2.55 to 2.95 Å), 18.2 Er–Ga (2.94 to 2.95 Å) and 6.1 Co–Ga (2.44 Å) bonds per nm², for the two new faces together.", "The slab is bare and stoichiometric. A learned potential (PET-OMat) chose its cut and starting positions, from which r²SCAN relaxed it. A reconstruction may have been missed, and no other thickness was tried.", "The remaining notes are on the crystal's structure and ground state.", "Er is calculated as trivalent, with its 4f electrons held in the core, so their moment and levels are left out. Its PAW file is pslibrary's, regenerated with an added f projector that was set by agreement with VASP."], "structure": {"cell": {"a": 4.164, "c": 6.718}, "sites": [["Er", "1a", 0, 0, 0], ["Co", "1b", 0, 0, 0.5], ["Ga", "1c", 0.5, 0.5, 0], ["Ga", "4i", 0, 0.5, 0.3104]], "relaxed_in": "r²SCAN", "starting_structure": "a calculated one from the Materials Project", "slab": {"atoms": 56, "thickness_A": 14.2, "surface_cell": {"a": 4.16, "b": 15.81, "gamma": 90.0}}}, "values": {"surface_energy_J_per_m2": 1.4, "work_function_eV": 3.67, "tensile_surface_stress_averaged_over_directions_N_per_m": 2.0, "outer_atoms_move_out_from_slab_middle_A": {"Er": -0.1}}, "ground_state": {"method": "r²SCAN", "program": "our DFT code", "energy_above_hull_meV_per_atom": 0, "magnetic_order_without_4f_moments": "none"}, "notes_on_the_results": {"notes": ["Another cut of this face gives 1.4 J/m², as the mean of its two sides."]}, "run_times": {"this_property": ["The learned potential PET-OMat, first guess at the structure, which DFT may not use (7 atoms): 11 s on 4 vCPUs (AMD EPYC).", "The learned potential PET-OMat, screening and relaxations of candidate slabs, 4 runs (at most 112 atoms): from 33 s (1 face) to 2.6 min (13 faces) on 16 vCPUs (Intel Xeon), summing to 4.4 min.", "Our DFT code, r²SCAN relaxation in a fixed cell, 5 runs (cell with vacuum): from 13 s (14 atoms, 81 k-points, 4 steps) to 1.7 min (56 atoms, 27 k-points, 6 steps) on 16 vCPUs (AMD EPYC), summing to 4.8 min.", "Our DFT code, r²SCAN single point, 4 runs: from 26 s (7 atoms, 1,690 k-points) to 48 s (7 atoms, 1,729 k-points) on 4 vCPUs (AMD EPYC), summing to 2.6 min.", "Our DFT code, r²SCAN single point, 6 runs: from 21 s (14 atoms, 1,040 k-points) to 2.0 min (56 atoms, 52 k-points, cell with vacuum) on 16 vCPUs (AMD EPYC), summing to 5.6 min.", "Together these used 4.1 vCPU-hours.", "These runs were for 5 cuts of its faces together."]}}